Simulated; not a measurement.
{"formula": "Ta2Ni9Au", "space_group": "P4/mmm", "property": "Mössbauer parameters", "of": {"nucleus": "197Au"}, "method": {"name": "r²SCAN", "program": "dft", "known_error": "Those of linear gold(I) were 11 to 38% too small, and those of square-planar gold(III) up to 1.9 mm/s off, most of all where the measured one is near zero. These runs use the DFT code's usual PAW data, as the ground state did."}, "notes": ["The hyperfine field rests on the calculated magnetic order, leaves out its orbital and dipolar parts, which can be as large, and isn't given as a value. It has hardly been tested at this nucleus, and may be several times off.", "Spin–orbit coupling is left out, which can move the gradients at and beside Ta and Au. In our tests it moved some heavy elements' by next to nothing, and Bi's in Bi₂Se₃ by over half.", "The gradients are those of the magnetic state, whose order, uneven filling of the orbitals or slight distortion can give a site a gradient or an asymmetry that the structure's symmetry forbids.", "The line was fitted to shifts from −1.47 to +2.45 mm/s, so one outside that range may be further off."], "caution": "The crystal's structure or ground state is in some doubt; see the notes after the results.", "structure": {"cell": {"a": 3.638, "c": 10.949}, "sites": [["Ta", "2g", 0, 0, 0.3294], ["Ni", "1c", 0.5, 0.5, 0], ["Ni", "2e", 0, 0.5, 0.5], ["Ni", "2h", 0.5, 0.5, 0.3377], ["Ni", "4i", 0, 0.5, 0.1739], ["Au", "1a", 0, 0, 0]], "relaxed_in": "r²SCAN", "starting_structure": "a guess, made by putting other elements into a known structure and scaling its cell"}, "values": {"sites": {"Au": {"isomer_shift_mm_per_s": null, "quadrupole_splitting_mm_per_s": -0.2, "Vzz_1e21_V_per_m2": -1.89, "asymmetry": 0, "Vzz_axis": "along c", "contact_hyperfine_field_T": null}}}, "ground_state": {"method": "r²SCAN", "program": "dft", "energy_above_hull_meV_per_atom": 32, "magnetic_order": "ferromagnetic", "kind_of_order_is_decided_in_this_method": false}, "notes_on_the_results": {"notes": ["The parameters are for atoms at rest. Velocities are for the γ ray of 77.3 keV. The splitting has the sign of eQVzz, for the ground level's tabulated quadrupole moment Q of +547 mb (Stone, IAEA, INDC(NDS)-0833, 2021).", "At Au the isomer shift comes out as +3.25 mm/s.", "At Au, a coarser mesh of k-points changes the quadrupole splitting by 0.02 mm/s.", "At Au the calculation gives a contact hyperfine field of −8.9 T, counted as positive along the crystal's net spin moment.", "By Löwdin's projections in the DFT code, Au's d orbitals hold 9.69 electrons, and dxy + dx²−y² − (dxz + dyz)/2 − dz² is −0.02, with z along the axis of Vzz. These counts move charge from anions to cations, so they compare only between sites with like neighbours, and to about 0.03 electron. A positive imbalance makes Vzz more positive, but uneven p orbitals, which aren't counted, often outweigh it.", "The isomer shift is against a source in Pt, from the density at the nucleus by a straight line that is fitted to the measured shifts of 12 sites. It misses those by nearly a fifth of their range, so the shift isn't given as a value.", "The remaining notes are on the crystal's structure and ground state.", "The magnetic order is undecided, since the lowest states are too close to rank with confidence. DFT often gives a metal weak moments that the real one lacks, so this one's may not be real."]}, "run_times": {"this_property": ["r²SCAN single point with electric field gradients (12 atoms, 1,296 k-points, spin-polarised): 82 s on 16 vCPUs (Intel Xeon).", "r²SCAN single point with electric field gradients on a coarser k-mesh as a check (12 atoms, 588 k-points, spin-polarised): 95 s on 4 vCPUs (Intel Xeon).", "r²SCAN single point (12 atoms, 784 k-points, spin-polarised): 53 s on 16 vCPUs (AMD EPYC).", "Together these used 42 vCPU-minutes."]}}